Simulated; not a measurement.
{"formula": "Ca2MnPt4Ga3", "space_group": "P-4m2", "property": "Bader charges", "method": {"name": "r²SCAN, with Bader's analysis of the density", "program": "our DFT code", "known_error": "In our tests on over 100 crystals, our DFT code's and VASP's mean charges of an element differed by 0.01 e in the median, and by about 0.3 e at most, in perchlorates, where our DFT code's match a calculation with all the electrons."}, "notes": ["Sites are numbered by element in the order of the structure's list, and are given only where an element's atoms differ by 0.05 e or more.", "A Bader charge is not an oxidation state: in a salt it's usually smaller, and in an alloy it also counts how the atoms share the space.", "Our own script averages the atoms' charges, and gives any maximum of the density on a bond between two like atoms of a non-metal or metalloid to those atoms.", "Electrons between the atoms, as in an electride, count as an atom's unless the density has a maximum there.", "The values leave out spin–orbit coupling.", "The remaining notes are on the crystal's structure and ground state.", "r²SCAN can give a metal moments that are too large, or that the real one lacks, and can choose the wrong order."], "structure": {"cell": {"a": 4.125, "c": 10.948}, "sites": [["Ca", "2g", 0, 0.5, 0.2534], ["Mn", "1a", 0, 0, 0], ["Pt", "1c", 0.5, 0.5, 0.5], ["Pt", "1d", 0, 0, 0.5], ["Pt", "2g", 0, 0.5, 0.8594], ["Ga", "1b", 0.5, 0.5, 0], ["Ga", "2g", 0, 0.5, 0.6328]], "relaxed_in": "r²SCAN", "starting_structure": "a calculated one from the Alexandria database"}, "values": {"mean_charges_e": {"Ca": 1.45, "Mn": 0.82, "Pt": -1.26, "Ga": 0.44}, "charges_of_unlike_sites_e": {"Pt1": -0.91, "Pt2": -0.91, "Pt3": -1.61}, "mean_basin_volumes_Å3": {"Ca": 13.5, "Mn": 13.0, "Pt": 25.5, "Ga": 14.8}}, "ground_state": {"method": "r²SCAN", "program": "our DFT code", "energy_above_hull_meV_per_atom": 9, "magnetic_order": "antiferromagnetic"}, "run_times": {"this_property": ["Our DFT code, r²SCAN single point with Bader charges (20 atoms, 243 k-points, spin-polarised): 67 s on 16 vCPUs (AMD EPYC)."]}}